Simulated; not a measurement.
{"material": "amorphous SiO₂/largely crystalline HfO₂ with an oxide layer of 50% Ge and 50% Ti", "family": "dipole layers between amorphous silica and largely crystalline hafnia", "design": {"dopant": "Ge", "codopant": "Ti", "share": 50}, "added_cations_1e14_per_cm2": {"Ge": 3.63, "Ti": 3.63}, "method": "Learned potentials made this structure. NEP89 quenched the two films, and PET-MAD relaxed them, and then, with every mass set to 25 u, melted the middle of the stack at 5000 K, held it at 3200 K for 4.5 ps, cooled it to 1400 K in 9 ps and then to 100 K, and relaxed it. r²SCAN at 500 eV (PAW, Γ point, dipole correction) then relaxed it for up to 12 steps, towards 0.12 eV/Å. Atoms tagged 0 stayed where the potentials put them, and those tagged 2 moved as one body. The undoped stacks' and crystalline oxides' values were calculated beforehand in the DFT code, with the same PAW files. A threshold shift is the vacuum step of a blank, which is the same stack with a layer of HfO₂, less this stack's.", "check_against_measurements": "This method missed its check: for six elements, differences between mean shifts were 0.32 V off, where 0.25 was allowed and predicting no change gives 0.44. That supports a large change's direction, and not its size. The other quantities are unchecked. No measured shift was compared for Ge. Measured with Ti alone, in other stacks: about +0.25 V for 1 nm of its oxide (Maeng et al., Applied Physics Letters 96, 082905, 2010).", "limits": "There is no silicon channel, gate metal or fixed charge, and the layer was put at the interface by hand. The potentials have no explicit long-range electrostatics. PET-MAD's energies favour large dipoles more than r²SCAN's do, so it probably exaggerates differences between layers. The slab's free faces can set its gap. The melt's height is fixed by an assumed volume for each oxide, which the added thickness mostly repeats.", "note": "This is one small glass. Its step scatters from glass to glass by 0.6 to 1.2 V, depending on the layer, so only the mean of many is a prediction. A state's shares are as the DFT code divides it among the atoms, and another division would give other shares.", "zero_of_the_shifts": "The blank only adds HfO₂ to HfO₂, which should shift nothing, yet its vacuum step lies 0.26 ± 0.05 V from that of the stack with no layer, for an unknown cause. So the zero of these shifts is unsure by about that much, and those from the blank were mostly more negative than the measured ones. This layer's mean shift is negative from the blank and positive from the stack with no layer, so the calculation doesn't show which way it moves a threshold.", "threshold_shift_of_all_cells_V": {"mean": -0.12, "standard_error": 0.07, "cells": 124, "mean_from_the_stack_with_no_layer": 0.134}, "r2SCAN": {"vacuum_step_hafnia_less_silica_eV": -1.418, "slab_gap_eV": 3.455, "highest_filled_state_shares": {"O": 0.94, "Si": 0.0, "Hf": 0.06, "Ge": 0.0, "Ti": 0.0}, "lowest_empty_state_shares": {"O": 0.19, "Si": 0.0, "Hf": 0.02, "Ge": 0.02, "Ti": 0.76}, "threshold_shift_V": -0.2, "largest_force_left_eV_per_angstrom": 0.102, "dopants": {"Ge": {"effective_coordination_number": 3.98, "oxygen_bond_angstrom": 1.764, "share_of_its_oxygens_on_Si": 0.5, "share_of_its_oxygens_on_Hf": 0.5}, "Ti": {"effective_coordination_number": 4.42, "oxygen_bond_angstrom": 1.873, "share_of_its_oxygens_on_Si": 0.28, "share_of_its_oxygens_on_Hf": 0.67}}, "Si_O_Si_bridges": 41, "oxygens_on_one_Si": 14, "O_O_bonds": 0}, "structure_from_the_learned_potentials": {"cell_angstrom": [10.5, 10.5, 29.0], "elements": "O O O O O O Si Si O Si Si O Si Si O O O Si O O O O O Si O Si O O O O O O Si O O Si Si Si O Si O O O O Si O O O Si O O Si Si Si O Si O O O Si O Si O O O Si O O O Si O O O Hf O Hf O O Hf O O O O O Hf Hf O O O O O O Hf O Hf O O O O Hf O O O O O O Hf Hf Hf Hf O O Hf O O O Hf Hf O O O Hf O O O Hf Hf Hf O Hf O O O Hf Hf O O Hf O O O O O Hf O O O O Ge Ge O O Ti Ti Ti O O O O O O O O Ti O Ge Ge O", "tags": "010010110101110000001111100001100101110110010101000011100010001111111111211221122212122212112112111122211112121122222122212122222121121112112111111111111111111111111111", "positions_angstrom": [[6.141, 8.973, 7.365], [7.971, 3.506, 10.711], [9.391, 1.949, 9.125], [10.166, 5.298, 6.319], [0.984, 7.834, 9.974], [6.963, 2.756, 8.478], [8.339, 3.203, 9.187], [1.724, 0.013, 12.866], [1.742, 6.793, 5.547], [5.236, 8.705, 10.228], [8.683, 5.002, 6.925], [1.36, 0.935, 11.562], [1.966, 6.026, 13.333], [4.752, 10.029, 12.96], [5.403, 3.307, 6.52], [3.148, 7.397, 7.724], [1.824, 9.548, 8.048], [3.17, 6.574, 6.319], [3.683, 3.306, 8.498], [4.172, 9.455, 9.114], [6.859, 8.265, 10.612], [0.029, 3.086, 11.994], [1.217, 3.009, 9.572], [2.683, 3.729, 9.7], [4.603, 7.239, 10.23], [0.199, 6.823, 6.069], [8.494, 9.266, 6.641], [4.538, 7.1, 5.591], [6.724, 8.22, 5.07], [5.079, 4.82, 11.092], [4.377, 3.725, 13.61], [7.877, 6.436, 6.704], [0.592, 8.653, 8.635], [2.79, 3.183, 11.279], [10.077, 9.801, 9.118], [9.023, 0.449, 9.667], [0.509, 7.908, 11.522], [7.907, 7.746, 11.799], [7.638, 0.006, 8.879], [7.749, 5.216, 13.314], [4.878, 8.711, 13.898], [3.407, 5.007, 6.571], [8.854, 4.558, 8.498], [0.908, 6.466, 12.188], [5.357, 8.448, 6.008], [8.179, 3.623, 13.251], [4.016, 9.436, 6.35], [3.31, 0.179, 13.147], [8.147, 7.855, 5.859], [7.968, 3.675, 6.24], [6.979, 1.038, 6.532], [7.304, 10.127, 7.353], [4.754, 5.013, 12.684], [4.537, 5.709, 9.83], [6.558, 9.76, 15.643], [4.506, 4.257, 7.486], [0.11, 7.644, 7.471], [5.345, 5.358, 8.4], [8.167, 6.132, 12.018], [3.329, 9.028, 7.798], [9.567, 7.525, 5.091], [6.842, 2.643, 6.868], [8.793, 0.867, 11.298], [1.066, 0.444, 14.268], [4.925, 9.705, 11.417], [6.604, 0.683, 14.825], [2.942, 5.331, 9.71], [1.312, 9.024, 12.378], [6.145, 5.494, 13.347], [1.287, 2.49, 11.165], [9.418, 8.278, 11.509], [3.526, 6.092, 12.833], [10.24, 3.573, 23.928], [3.069, 9.112, 18.574], [1.133, 8.223, 19.033], [10.238, 10.263, 22.403], [4.988, 9.145, 22.116], [6.705, 5.287, 20.301], [5.028, 6.545, 19.829], [4.988, 6.423, 21.916], [4.989, 3.894, 22.106], [6.736, 3.574, 23.926], [10.194, 0.061, 20.122], [8.488, 9.148, 22.11], [5.092, 1.385, 19.826], [6.738, 5.012, 22.397], [10.241, 6.379, 23.868], [10.236, 1.13, 23.88], [5.254, 0.042, 18.17], [1.487, 9.144, 22.111], [10.201, 5.662, 20.3], [1.491, 0.067, 18.205], [1.487, 7.671, 23.5], [3.258, 10.43, 20.145], [1.575, 6.46, 19.876], [8.489, 3.898, 22.114], [10.171, 10.478, 16.512], [8.741, 5.421, 17.98], [10.248, 7.793, 16.631], [6.816, 9.071, 18.384], [4.996, 1.172, 21.919], [8.488, 6.426, 21.914], [3.235, 8.819, 23.93], [6.763, 10.443, 20.213], [2.56, 7.386, 17.07], [1.744, 7.054, 14.577], [3.212, 3.901, 18.566], [1.488, 2.424, 23.505], [8.331, 6.377, 19.807], [4.988, 7.672, 23.503], [10.267, 2.657, 19.696], [1.675, 2.591, 17.947], [10.24, 5.01, 22.397], [3.239, 6.377, 23.872], [1.493, 6.421, 21.914], [10.236, 8.821, 23.927], [3.238, 10.258, 22.402], [10.168, 9.426, 18.305], [6.737, 6.38, 23.871], [6.738, 8.822, 23.929], [8.489, 1.178, 21.919], [1.44, 1.443, 19.772], [1.49, 3.891, 22.11], [6.618, 7.75, 19.864], [3.239, 3.571, 23.927], [3.239, 5.009, 22.397], [8.487, 7.676, 23.499], [4.99, 2.426, 23.501], [3.241, 1.129, 23.871], [8.383, 1.522, 19.721], [1.484, 1.171, 21.922], [4.516, 2.415, 17.974], [3.326, 7.688, 20.002], [6.738, 10.264, 22.404], [10.367, 3.799, 17.8], [8.272, 0.136, 18.082], [3.27, 5.182, 20.277], [8.489, 2.425, 23.506], [2.956, 2.243, 15.504], [3.206, 2.528, 20.084], [6.743, 1.131, 23.879], [4.764, 5.334, 18.205], [6.69, 2.497, 19.903], [1.464, 1.007, 16.142], [8.783, 8.189, 18.997], [8.586, 2.613, 17.844], [5.356, 6.71, 15.509], [8.104, 1.257, 14.883], [4.532, 1.1, 16.814], [3.103, 3.803, 14.798], [5.715, 1.7, 15.721], [1.749, 4.504, 13.904], [4.244, 6.448, 16.796], [6.36, 8.107, 14.759], [8.793, 6.469, 16.431], [10.416, 2.484, 16.169], [7.426, 8.262, 13.282], [3.274, 10.412, 16.555], [8.267, 5.851, 14.754], [3.29, 4.835, 16.242], [5.955, 0.557, 13.362], [7.492, 7.703, 16.748], [4.878, 7.963, 18.0], [8.945, 1.365, 16.501], [1.481, 5.052, 18.457], [1.139, 6.771, 16.182], [8.845, 2.627, 11.92], [0.144, 5.316, 16.262]]}, "structure_after_r2SCAN": {"cell_angstrom": [10.5, 10.5, 29.0], "elements": "O O O O O O Si Si O Si Si O Si Si O O O Si O O O O O Si O Si O O O O O O Si O O Si Si Si O Si O O O O Si O O O Si O O Si Si Si O Si O O O Si O Si O O O Si O O O Si O O O Hf O Hf O O Hf O O O O O Hf Hf O O O O O O Hf O Hf O O O O Hf O O O O O O Hf Hf Hf Hf O O Hf O O O Hf Hf O O O Hf O O O Hf Hf Hf O Hf O O O Hf Hf O O Hf O O O O O Hf O O O O Ge Ge O O Ti Ti Ti O O O O O O O O Ti O Ge Ge O", "tags": "010010110101110000001111100001100101110110010101000011100010001111111111211221122212122212112112111122211112121122222122212122222121121112112111111111111111111111111111", "positions_angstrom": [[6.141, 8.973, 7.365], [7.952, 3.481, 10.704], [9.391, 1.949, 9.125], [10.166, 5.298, 6.319], [0.95, 7.81, 9.958], [6.963, 2.756, 8.478], [8.337, 3.202, 9.184], [1.555, -0.018, 12.765], [1.742, 6.793, 5.547], [5.175, 8.654, 10.22], [8.683, 5.002, 6.925], [1.262, 0.862, 11.408], [1.852, 5.907, 13.232], [4.566, 9.975, 12.949], [5.403, 3.307, 6.52], [3.148, 7.397, 7.724], [1.824, 9.548, 8.048], [3.17, 6.574, 6.319], [3.683, 3.306, 8.498], [4.172, 9.455, 9.114], [6.797, 8.252, 10.535], [-0.006, 3.034, 11.913], [1.182, 2.996, 9.482], [2.642, 3.706, 9.663], [4.545, 7.19, 10.231], [0.199, 6.823, 6.069], [8.494, 9.266, 6.641], [4.538, 7.1, 5.591], [6.724, 8.22, 5.07], [5.001, 4.725, 11.04], [4.257, 3.593, 13.542], [7.877, 6.436, 6.704], [0.592, 8.653, 8.635], [2.726, 3.12, 11.223], [10.077, 9.801, 9.118], [9.018, 0.443, 9.66], [0.409, 7.842, 11.482], [7.795, 7.699, 11.744], [7.638, 0.006, 8.879], [7.64, 5.151, 13.232], [4.684, 8.706, 13.948], [3.407, 5.007, 6.571], [8.854, 4.558, 8.498], [0.806, 6.379, 12.093], [5.357, 8.448, 6.008], [8.157, 3.591, 13.223], [4.016, 9.436, 6.35], [3.13, 0.147, 13.083], [8.147, 7.855, 5.859], [7.968, 3.675, 6.24], [6.979, 1.038, 6.532], [7.304, 10.127, 7.353], [4.649, 4.883, 12.628], [4.49, 5.67, 9.812], [6.45, 9.754, 15.549], [4.506, 4.257, 7.486], [0.11, 7.644, 7.471], [5.345, 5.358, 8.4], [8.021, 6.08, 11.938], [3.329, 9.028, 7.798], [9.567, 7.525, 5.091], [6.842, 2.643, 6.868], [8.753, 0.838, 11.284], [0.851, 0.474, 14.121], [4.794, 9.566, 11.447], [6.417, 0.669, 14.725], [2.888, 5.311, 9.677], [1.169, 8.966, 12.357], [6.036, 5.344, 13.297], [1.227, 2.433, 11.057], [9.319, 8.195, 11.466], [3.425, 5.966, 12.779], [9.962, 3.496, 23.769], [2.796, 9.03, 18.419], [0.865, 8.153, 18.889], [9.96, 10.186, 22.244], [4.711, 9.068, 21.956], [6.436, 5.22, 20.14], [4.769, 6.49, 19.678], [4.71, 6.346, 21.757], [4.711, 3.817, 21.947], [6.459, 3.497, 23.766], [9.927, -0.019, 19.974], [8.21, 9.072, 21.951], [4.829, 1.32, 19.666], [6.461, 4.935, 22.237], [9.963, 6.302, 23.709], [9.958, 1.053, 23.721], [5.029, 0.009, 18.0], [1.21, 9.067, 21.952], [9.934, 5.58, 20.144], [1.227, -0.009, 18.052], [1.21, 7.594, 23.341], [2.991, 10.362, 19.984], [1.311, 6.393, 19.724], [8.212, 3.822, 21.955], [9.923, 10.411, 16.348], [8.504, 5.347, 17.83], [10.057, 7.723, 16.466], [6.556, 9.03, 18.247], [4.718, 1.096, 21.76], [8.211, 6.349, 21.754], [2.958, 8.742, 23.771], [6.493, 10.356, 20.057], [2.329, 7.276, 16.974], [1.615, 6.934, 14.474], [2.955, 3.846, 18.424], [1.211, 2.348, 23.346], [8.064, 6.301, 19.653], [4.71, 7.596, 23.344], [10.017, 2.578, 19.557], [1.421, 2.516, 17.798], [9.963, 4.933, 22.238], [2.961, 6.3, 23.713], [1.215, 6.344, 21.755], [9.959, 8.744, 23.768], [2.961, 10.181, 22.243], [9.905, 9.359, 18.152], [6.46, 6.303, 23.712], [6.461, 8.745, 23.77], [8.212, 1.101, 21.76], [1.195, 1.37, 19.624], [1.213, 3.814, 21.951], [6.368, 7.681, 19.709], [2.962, 3.494, 23.768], [2.962, 4.932, 22.238], [8.21, 7.599, 23.339], [4.712, 2.349, 23.342], [2.963, 1.052, 23.712], [8.139, 1.45, 19.574], [1.207, 1.094, 21.763], [4.236, 2.35, 17.84], [3.064, 7.623, 19.848], [6.461, 10.187, 22.245], [10.106, 3.733, 17.658], [8.04, 0.071, 17.945], [3.007, 5.122, 20.123], [8.211, 2.348, 23.346], [2.79, 2.145, 15.42], [2.936, 2.471, 19.951], [6.465, 1.054, 23.72], [4.513, 5.274, 18.066], [6.437, 2.407, 19.758], [1.215, 0.95, 16.031], [8.534, 8.093, 18.819], [8.34, 2.552, 17.702], [5.21, 6.622, 15.396], [7.9, 1.281, 14.721], [4.265, 1.058, 16.651], [2.951, 3.7, 14.688], [5.52, 1.658, 15.637], [1.607, 4.382, 13.774], [4.041, 6.384, 16.643], [6.214, 8.07, 14.715], [8.591, 6.44, 16.32], [10.174, 2.426, 16.024], [7.246, 8.207, 13.205], [3.027, 10.333, 16.429], [8.139, 5.838, 14.647], [3.077, 4.762, 16.106], [5.755, 0.537, 13.278], [7.264, 7.671, 16.583], [4.635, 7.914, 17.84], [8.711, 1.312, 16.356], [1.218, 4.969, 18.323], [0.937, 6.665, 16.047], [8.811, 2.581, 11.908], [-0.067, 5.228, 16.127]]}, "run_times": ["melt and quench of 2 cells with the learned potential PET-MAD, 64 runs (168 atoms): 2,103 to 5,665 s each on 4 vCPUs (AMD EPYC, Intel Xeon).", "r²SCAN relaxation, 126 runs (168 atoms): 106 to 608 s each on 16 vCPUs (AMD EPYC, Intel Xeon).", "HSE06 single point, 4 runs (168 atoms): 455 to 755 s each on 16 vCPUs (AMD EPYC)."]}